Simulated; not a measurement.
{"property": "adsorption energy", "adsorbate": "C2H4", "adsorbate_name": "ethylene", "adsorbate_formula": "C2H4", "surface": "dried amorphous SiO₂, with strained, exposed Si and 1.4 free OH per nm²", "series": ["Adsorption of C2H4 on amorphous SiO₂, changing how the surface is ended"], "definition": "The energy of the slab with one adsorbate, less those of the relaxed clean slab and the free adsorbate, so that a negative one means binding. It has no zero-point, thermal or spin–orbit term.", "method": "Plane-wave PAW DFT, with a dipole correction and Gaussian smearing of 0.01 eV, extrapolated to none. r²SCAN+rVV10 relaxed the slabs at a cutoff of 570 eV with the Γ point. rev-vdW-DF2, RPBE-D3, HSE06-D3 and ωB97M-V are self-consistent single points on those structures, at 510 eV (570 for ωB97M-V). D3 is the dftd3 library's, with zero damping for RPBE and Becke–Johnson damping for HSE06. The free adsorbate is in a box, at Γ. The DFT code's cutoffs are the middle of a smooth edge, and its single points have its search for lower electronic states. The slab's runs have no spin, and that with the adsorbate was tested for a magnetic state.", "slab": "The slab was cut from a glass that the learned potential PET-MAD-S 1.6 quenched from the melt, and that r²SCAN+rVV10 relaxed to zero stress. Its lower part is held, and the cut bonds there are capped with H or OH. That potential chose which silanols to condense, and annealed the top, and r²SCAN+rVV10 then chose among several forms. Its cell has 58 O, 29 Si and 8 H, and one adsorbate on one side, which is 0.69 per nm².", "search": "The learned potential PET-MAD with D3 proposed poses from 80 starts and 48 further moves, and a second search proposed other sites for a product. DFT took a few steps in 12 trials, and went on to relax 5. The search was for the whole molecule, and didn't look for its reactions, whose products may lie much lower. Starts were put in contact, so a barrier may lie between the gas and a structure here.", "known_errors": "Against 14 measured energies of small molecules on hydroxylated silica, r²SCAN+rVV10 failed our check. It missed them by 0.51 eV on average (95% of their mean), mostly binding too strongly, and changes between like cases by 0.30 eV (326%). The other methods' errors in the energies were 83% in rev-vdW-DF2, 78% in RPBE-D3, 101% in HSE06-D3 and 93% in ωB97M-V. All but one of those cases set a powder against the best site of a small patch of glass, which has deep hollows and strained Si. They leave out additions across a Si–O bond, by a rule made after the first results. On quartz, the one crystal, r²SCAN+rVV10's error was 5%. In 76 adsorptions of molecules on silicon and, less often, its oxide and nitride, mostly weak ones, the mean differences from our values corrected to CCSD(T) were 8% (0.05 eV) for r²SCAN+rVV10, 10% for rev-vdW-DF2, 12% for ωB97M-V, 15% for RPBE-D3 and 17% for HSE06-D3. In 70 random cases, two searches that were at least as thorough as this one differed by over 0.05 eV in five (by up to 1.2 eV, or about 50%), and in a sixth only one of them found a minimum with the molecule whole. So a lower structure is missed in a few per cent or more. In 25 cases, 1.3 to 2 times the area moved the energy by 0.02 eV on average (1%), and 0.19 at most. In 27 cases on nine crystalline faces, a slab half as thick again moved it by 0.01 eV on average (1%) and 0.08 at most, but on rutile TiO₂(110) the thickness moved it by up to 0.3 eV (12%). ", "notes": ["This is one patch of 1.5 nm² of one glass, whose sites differ from each other and from other patches'. It has strained small rings, and hollows about 5 Å deep. Its two silanols are a vicinal pair, with no hydrogen bond. One top Si is strongly flattened, and may be unusually reactive.", "The energies here count from a higher, metastable form."], "adsorption_energy_eV": {"r²SCAN+rVV10": -0.42, "rev-vdW-DF2": -0.38, "RPBE-D3": -0.4, "HSE06-D3": -0.47, "ωB97M-V": -0.43}, "lower_product_from_another_start": {"about": "So in r²SCAN+rVV10 the whole adsorbate is at best metastable. The barrier to this wasn't calculated and may be high, and other products may lie lower.", "binding": "1 of its C is bonded to 1 Si of the surface; 1 of its C is bonded to 1 O of the surface. It has gone into one of the slab's bonds. Within the slab 1 Si–O bond opened."}, "in_r²SCAN+rVV10": {"geometry": {"about": "A bond here is a distance within 0.4 Å of the sum of two covalent radii, or 0.3 Å with H.", "binding": "No atom of it is within bonding distance of the surface, and it has no ordinary hydrogen bond.", "pair_that_comes_nearest_to_a_bond_ang": {"adsorbate C to surface H": 2.28}, "height_of_its_lowest_C_over_the_outermost_O_ang": -1.36, "its_most_changed_bonds_free_and_adsorbed_ang": {"C–C": [[1.325, 1.328]], "C–H": [[1.083, 1.085], [1.083, 1.084], [1.084, 1.085], [1.084, 1.085]]}, "largest_move_in_the_slab_but_for_H_ang": {"O": 0.18}, "shortest_distance_to_its_periodic_images_ang": 8.98}, "parts_of_the_energy_eV": {"straining_the_slab": 0.02, "straining_the_adsorbate": 0.0, "joining_the_two_in_those_shapes": -0.44}, "rVV10's_term_within_the_whole_eV": -0.21, "bader_charges_e": {"net_on_the_adsorbate's_atoms": 0.03}, "dipole_of_the_free_adsorbate_debye": 0.0, "shift_of_the_vacuum_level_on_adsorption_eV": -0.06, "vibrations": {"about": "Harmonic and unscaled. The slab is fixed. Modes against the surface are rough, and those under 100 cm⁻¹ aren't listed.", "free_per_cm": [3224, 3194, 3133, 3119, 1683, 1470, 1380, 1245, 1078, 973, 967, 831], "adsorbed_per_cm": [3215, 3187, 3120, 3110, 1670, 1465, 1374, 1241, 1083, 997, 974, 830, 205, 119, 104], "change_of_zero_point_energy_on_adsorption_eV": 0.04}, "other_relaxed_structures": [{"binding": "No atom of it is within bonding distance of the surface, and it has no ordinary hydrogen bond.", "energy_from_the_same_zero_eV": -0.33}], "structure": {"about": "In Å, from the slab's nearest atom, with z along the outward normal.", "cell_ang": [[12.048, 0.0, 0.0], [-0.184, 12.041, 0.0], [0.0, 0.0, 31.0]], "adsorbate": ["C -1.78 -1.61 -1.23", "C -2.15 -0.61 -0.43", "H -1.41 -1.42 -2.23", "H -1.85 -2.64 -0.92", "H -2.55 -0.80 0.57", "H -2.12 0.42 -0.75"], "nearest_atoms_of_the_slab": ["H 0.00 0.00 0.00", "O -4.49 0.80 -1.94", "O -2.33 0.60 -3.93", "O -0.17 -4.95 -0.61", "O -2.11 2.86 -2.59", "O 0.80 -3.56 -2.41", "O 0.94 0.21 -0.01", "O 1.65 -0.64 -2.46", "O -3.95 3.03 -0.73", "O 0.02 1.32 -3.08", "Si 1.12 -3.88 -0.85", "Si -1.37 1.89 -3.65", "O -4.64 -1.90 -2.93", "O 1.43 -2.36 -0.33", "Si -5.23 2.06 -1.19", "Si 1.32 0.47 -3.58", "Si 1.85 -0.83 -0.83", "Si -2.81 3.91 -1.58", "O -2.09 -2.83 -5.59", "O -6.29 -1.27 0.28", "Si -5.21 -0.36 -2.84"]}}, "orbital_levels_from_the_vacuum_eV": {"about": "A thin slab's edges differ from a thick crystal's, and may be those of either face. An empty level within 1.2 eV of the vacuum is left out.", "r²SCAN+rVV10": {"clean_slab_over_the_whole_zone": {"highest_filled": -8.0, "lowest_empty": -2.19}, "free_adsorbate": {"highest_filled": -6.95}, "with_the_adsorbate_on_the_mesh": {"highest_filled": -7.39, "lowest_empty": -2.09, "shares_of_those_on_the_adsorbate": [0.88, 0.03]}}, "HSE06": {"clean_slab_over_the_whole_zone": {"highest_filled": -8.93, "lowest_empty": -2.01}, "free_adsorbate": {"highest_filled": -7.51}, "with_the_adsorbate_on_the_mesh": {"highest_filled": -7.91, "lowest_empty": -1.89, "shares_of_those_on_the_adsorbate": [0.9, 0.03]}}}, "runs_below": "They are those on the slab with its adsorbate, and any that ran out of memory. The references' had like inputs, and are left out with their warnings. The first steps were stopped after six on purpose, which the DFT code can call a failure.", "run_times": ["search for poses with the learned potential PET-MAD-S 1.6.0 and D3 (101 atoms): 1,397 s on 16 vCPUs (AMD EPYC).", "r²SCAN+rVV10 first steps from several poses in the DFT code, 4 runs (101 atoms): 118 to 362 s each on 8 vCPUs (AMD EPYC, Intel Xeon).", "r²SCAN+rVV10 relaxation, 4 runs (101 atoms): 31 to 222 s each on 8 vCPUs (AMD EPYC).", "relaxations with a learned potential, and not DFT (101 atoms): 16 s on one shared H100.", "r²SCAN+rVV10 forces at displaced structures, for vibrations, in the DFT code (101 atoms): 1,317 s on 8 vCPUs (AMD EPYC).", "r²SCAN+rVV10 single point, 3 runs (101 atoms): 147 to 188 s each on 8 vCPUs (AMD EPYC, Intel Xeon).", "rev-vdW-DF2 and RPBE single points, 2 runs (101 atoms): 76 to 113 s each on 8 vCPUs (Intel Xeon).", "HSE06 single point, 2 runs (101 atoms): 405 to 644 s each on 8 vCPUs (Intel Xeon).", "ωB97M-V single point, 2 runs (101 atoms): 520 to 1,422 s each on 8 vCPUs (AMD EPYC, Intel Xeon)."]}